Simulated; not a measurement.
{"formula": "AgCSO3F3", "space_group": "R-3", "property": "dielectric response", "method": {"name": "r²SCAN perturbation theory for the field, and r²SCAN+rVV10 finite displacements for the vibrations, at 0 K", "program": "dft", "known_error": "In our tests against measurements, in r²SCAN, electronic permittivities under 5, in transition metals' compounds, were typically 10% off (4 crystals), and static ones under 20 were 4% off (85, mostly measured at room temperature)."}, "notes": ["The indices and the reflectance, at normal incidence, hold well below the gap and above the vibrations, and the polarisability is by Clausius and Mossotti's relation. A single permittivity is a mean over directions, and the single index and the reflectance follow from the mean electronic permittivity. The principal indices are listed lowest first, and the birefringence is their spread.", "Tensors have x along a and y in the plane of a and b, and a Born tensor is that of the atom at its site's listed position, with a row for each direction of the field.", "The listed frequencies are harmonic, at Γ and transverse, with each degenerate set given once. Stability away from Γ wasn't calculated.", "The remaining notes are on the crystal's structure and ground state.", "r²SCAN+rVV10 puts Cu's and Ag's filled d levels too high, so such a compound's gap is typically 0.8 to 1.5 eV too narrow, and can close."], "values": {"static_permittivity": 4.46, "electronic_permittivity": 2.43, "ionic_permittivity": 2.03, "refractive_index": 1.56, "principal_refractive_indices": [1.526, 1.574, 1.574], "birefringence": 0.048, "reflectance_below_the_gap": 0.048, "electronic_polarisability_Å3_per_formula_unit": 9.57, "static_permittivity_tensor": [[5.08, 0, 0], [0, 5.08, 0], [0, 0, 3.21]], "electronic_permittivity_tensor": [[2.48, 0, 0], [0, 2.48, 0], [0, 0, 2.33]], "born_charges_e": [{"site": "Ag", "mean": 1.29, "tensor": [[1.38, 0.01, 0], [-0.01, 1.38, 0], [0, 0, 1.11]]}, {"site": "C", "mean": 2.01, "tensor": [[1.8, 0, 0], [0, 1.8, 0], [0, 0, 2.42]]}, {"site": "S", "mean": 2.86, "tensor": [[3.38, -0.03, 0], [0.03, 3.38, 0], [0, 0, 1.8]]}, {"site": "O", "mean": -1.34, "tensor": [[-1.23, 0.49, 0.28], [0.48, -1.82, -0.5], [0.27, -0.47, -0.96]]}, {"site": "F", "mean": -0.71, "tensor": [[-0.42, 0.28, 0.18], [0.28, -0.9, -0.39], [0.18, -0.39, -0.82]]}], "infrared_active_frequencies_cm-1": [37, 54, 86, 149, 188, 217, 320, 349, 507, 568, 607, 765, 994, 1161, 1183, 1189], "permittivity_that_each_adds": [0.19, 0.0, 1.26, 0.1, 0.0, 0.0, 0.02, 0.02, 0.04, 0.01, 0.09, 0.0, 0.07, 0.0, 0.01, 0.22], "other_optical_frequencies_cm-1": [37, 40, 55, 67, 100, 131, 184, 220, 327, 345, 508, 568, 642, 764, 1039, 1164, 1189, 1195], "highest_polar_longitudinal_frequency_cm-1": 1267}, "structure": {"cell": {"a": 5.147, "c": 32.538}, "sites": [["Ag", "6c", 0, 0, 0.1654], ["C", "6c", 0, 0, 0.3831], ["S", "6c", 0, 0, 0.4399], ["O", "18f", 0.0072, 0.2784, 0.451], ["F", "18f", 0.0277, 0.2562, 0.6304]], "relaxed_in": "r²SCAN+rVV10", "starting_structure": "a measured one from the Crystallography Open Database"}, "ground_state": {"method": "r²SCAN+rVV10", "program": "dft", "energy_above_hull_meV_per_atom": 127, "magnetic_order": "none"}, "notes_on_the_results": {"notes": ["Of the 2.03 that the ions add to the mean permittivity, 1.26 comes from the vibration at 86 cm⁻¹ (kinetic energy 53% Ag and 26% O), 0.22 from that at 1189 cm⁻¹ (45% O, 34% S and 16% C) and 0.19 from that at 37 cm⁻¹ (60% F and 27% O). The polar vibrations' mean frequency, weighted by what each adds and taken over inverse squares, is 80 cm⁻¹.", "The lowest optical vibration's kinetic energy is 60% F and 27% O, and the highest one's 63% C, 19% F and 11% O.", "The structure's symmetry forbids piezoelectricity.", "The remaining notes are on the crystal's structure and ground state.", "Its volume ends 6% smaller than in the measured structure from which it began. The calculation leaves out thermal and zero-point expansion."]}, "run_times": {"this_property": ["r²SCAN+rVV10 finite-difference Γ-point phonons with their ground state (18 atoms, 49 k-points): 86 s on 16 vCPUs (AMD EPYC).", "r²SCAN DFPT permittivity and Born charges with their ground state (18 atoms, 49 k-points, further k-points of its own for the field's response): 13 s on 16 vCPUs (AMD EPYC).", "Together these used 26 vCPU-minutes."]}}